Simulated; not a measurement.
{"formula": "K3LiIr2O9", "space_group": "P6_3/mmc", "property": "relaxed structure and formation energy", "method": {"name": "r²SCAN", "program": "Our DFT code, and our DFT code for spin–orbit coupling, in r²SCAN's locally collinear form", "known_error": "On oxides and halides in our tests, it missed measured formation enthalpies by 0.07 eV per atom and volumes by 1% on average. Its competing phases and elements may have used any of our builds. Put on one zero, their energies agreed within 0.13 meV per atom in nine of ten, but about one magnetic run in fifty ended in another state."}, "notes": ["A learned potential took the relaxation's first steps, and DFT finished it. No distortion of lower symmetry was looked for, except any that an order of spins or orbitals brings, so the crystal may be unstable against one.", "The values with spin–orbit coupling rest on a further run, with no atom moved and the spins started along c. All the others leave it out. In our tests on six compounds, our DFT code and VASP differed by 0.01 eV per atom on average in the coupling's effect on the formation energy.", "The hull is built from a list of measured and predicted phases of these elements, in the same method. Most of those were relaxed by a learned potential and then loosely by DFT, which in a few left the potential's cell as it was.", "In our tests the cohesive energies of 22 transition metals missed by 0.4 eV per atom on average, and a compound carries its elements' errors in proportion.", "The states at the Fermi level are averaged over about 0.1 eV.", "A label such as K1 counts that element's sites, in the structure's order.", "The formation energy is relative to bcc K, bcc Li, fcc Ir and O₂ molecules.", "Our list of phases has no other structure of this formula, so none was compared.", "Without a U, r²SCAN can turn an insulating oxide or halide with moments into a metal.", "The magnetic orders were compared without spin–orbit coupling, which is strong on Ir, and can change which is lowest.", "r²SCAN can give a metal moments that are too large, or that the real one lacks, and can choose the wrong order."], "caution": "Some of these results are doubtful; see the notes after them.", "values": {"formation_energy_eV_per_atom": -1.243, "energy_above_hull_meV_per_atom": 0, "cohesive_energy_eV_per_atom": 4.17, "band_gap_eV": 0.0, "states_at_fermi_level_per_eV_per_atom": 0.5, "unenhanced_sommerfeld_coefficient_mJ_per_K2_per_mol_of_atoms": 1.19, "density_g_per_cm3": 5.37, "volume_Å3_per_atom": 13.46, "magnetic_order": "antiferromagnetic", "kind_of_order_is_decided_in_this_method": true, "net_moment_μB_per_formula_unit": 0.0, "formation_energy_with_spin_orbit_eV_per_atom": -1.255, "band_gap_with_spin_orbit_eV": 0.0, "states_at_fermi_level_with_spin_orbit_per_eV_per_atom": 0.43, "dimensions_of_bonding": 3, "is_polar": false, "nearest_neighbours_Å": {"Ir–O": 1.81, "Li–O": 2.11, "K–O": 2.85}, "neighbours": {"K1": "12 O (6 at 2.90 and 6 at 2.91 Å) [KO₁₂ anticuboctahedron]", "K2": "12 O (3 at 2.85, 6 at 2.91 and 3 at 2.98 Å) [KO₁₂ cuboctahedron]", "Li": "6 O at 2.11 Å [LiO₆ octahedron]", "Ir": "6 O (3 at 1.81 and 3 at 2.01 Å) [IrO₆ octahedron, uneven bonds, angles 75 to 98°]", "O1": "2 Ir at 2.01 Å (90° apart) and 4 K (2 at 2.85 and 2 at 2.91 Å)", "O2": "1 Ir at 1.81 Å, 1 Li at 2.11 Å and 4 K (1 at 2.90, 2 at 2.91 and 1 at 2.98 Å)"}, "shortest_distances_of_other_pairs_Å": {"Ir–Ir": 2.84, "K–Ir": 3.41, "K–Li": 3.46, "Li–Ir": 3.92, "K–K": 3.95}, "lowest_mixture_of_other_formulas": [{"formula": "K3IrO5", "space_group": "C2/m", "share_of_atoms": 0.375, "formation_energy_eV_per_atom": -1.322, "structure_is_from": "our own calculations"}, {"formula": "KIrO3", "space_group": "Pn-3", "share_of_atoms": 0.375, "formation_energy_eV_per_atom": -1.227, "structure_is_from": "the Materials Project"}, {"formula": "Li4IrO5", "space_group": "P-1", "share_of_atoms": 0.167, "formation_energy_eV_per_atom": -1.69, "structure_is_by_analogy": true}, {"formula": "O2", "space_group": "C2/m", "share_of_atoms": 0.083, "formation_energy_eV_per_atom": -0.028, "structure_is_from": "the Materials Project"}], "energy_above_that_mixture_meV_per_atom": -3}, "structure": {"cell": {"a": 5.806, "c": 13.829}, "sites": [["K", "2b", 0, 0, 0.25], ["K", "4f", "1/3", "2/3", 0.0991], ["Li", "2a", 0, 0, 0], ["Ir", "4f", "1/3", "2/3", 0.6473], ["O", "6h", 0.5259, 0.0518, 0.25], ["O", "12k", 0.1759, 0.3518, 0.5834]], "relaxed_in": "r²SCAN", "before_relaxation": {"source": "a guess, made by putting other elements into another crystal's structure, and relaxing or resizing it with learned potentials", "space_group": "P6_3/mmc", "cell": {"a": 5.778, "c": 13.688}, "sites": [["K", "2b", 0, 0, 0.25], ["K", "4f", "1/3", "2/3", 0.0999], ["Li", "2a", 0, 0, 0], ["Ir", "4f", "1/3", "2/3", 0.6463], ["O", "6h", 0.5266, 0.0532, 0.25], ["O", "12k", 0.175, 0.35, 0.581]]}}, "notes_on_the_results": {"notes": ["Through its 6 O, Li shares corners with 6 Ir. Through its 6 O, Ir shares a face with 1 Ir, and corners with 3 Li. That count leaves out K.", "The relaxed crystal is itself among the listed phases, one built by analogy with a form of LiBa₃Ir₂O₉.", "The Ir ions lie on a symmetry axis and, by a rough count from the net moment, may have their d level partly filled. Uniform strains that split it led to no clearly lower state, but no run started from a Jahn–Teller distortion that alternates from ion to ion. So r²SCAN could have missed a gap that needs such a distortion, or an order of the orbitals or charges.", "With spin–orbit coupling, Ir's spin density can point many ways within each atom, and r²SCAN has no unique form for that. The run with it takes the locally collinear form, which follows the spin's direction at each point. The gap and Ir's spin can depend strongly on that choice, and on the code. The projected form, which is our DFT code's default and takes only the spin along one axis, tends to give narrower gaps, and the multicollinear form wider ones. None is known to be the most accurate. We haven't tested this form's energies or densities of states against another code."]}, "run_times": {"relaxation_and_ground_state": ["The learned potential PET-MAD, first guess at the structure, which DFT may not use (30 atoms): 12 s on 4 vCPUs (AMD EPYC).", "Our DFT code, r²SCAN single point, 2 runs (30 atoms): 33 s (108 k-points, light settings) and 41 s (32 k-points, spin-polarised) on 4 vCPUs (Intel Xeon).", "Our DFT code, r²SCAN single point, 20 runs (spin-polarised): from 9 s (30 atoms, 108 k-points, light settings) to 86 s (30 atoms, 324 k-points) on 16 vCPUs (Intel Xeon), summing to 11 min.", "Our DFT code, r²SCAN relaxation, 7 runs (spin-polarised): from 35 s (30 atoms, 147 k-points, 7 steps) to 3.7 min (30 atoms, 147 k-points, 8 steps) on 16 vCPUs (Intel Xeon), summing to 14 min.", "Our DFT code, r²SCAN single point with band energies (30 atoms, 324 k-points, bands at 71 k-points, spin-polarised): 1.8 min on 16 vCPUs (Intel Xeon).", "Our DFT code, r²SCAN single point (30 atoms, 75 k-points, with the density of states on a finer mesh, spin-polarised): 50 s on 16 vCPUs (Intel Xeon).", "Our DFT code, r²SCAN+SOC single point (30 atoms, 75 k-points, with the density of states on a finer mesh): 7.3 min on 16 vCPUs (Intel Xeon).", "Together these used 9.5 vCPU-hours."]}}